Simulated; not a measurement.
{"formula": "Pd8Ge2S", "space_group": "C2/m", "property": "optical response and colour of a metal", "method": {"name": "r²SCAN", "program": "dft", "known_error": "In our tests on 21 metals, its reflectance near 633 nm missed the measured one by 4 percentage points in the median, but by 19 to 28 in copper, TiN and AuAl₂, and in an earlier test by 38 in VN."}, "notes": ["The spectrum is that of independent particles, without local fields or spin–orbit coupling. The free electrons' damping isn't calculated, but taken as 0.1 eV. The transitions between bands are smeared by 0.1 eV, and their lifetimes, which would smooth peaks and dips, are left out.", "A reflectance is a flat surface's at normal incidence, and the colour is that of its mirror reflection in daylight. They and ε are means over polarisations. The film is free-standing and has that mean ε, and the sunlight is AM1.5G. The sphere is far smaller than the wavelength, and a value for a range is a mean over photon energy.", "The lowest plasmon is taken as the first energy at which ε₁ rises through zero with an ε₂ under 2, or under 5 if that zero is sharp. The strongest peak of energy loss can lie far higher. Over 8 eV ε₁ often grazes zero, so the plasmon can be many eV wide, and another zero could have counted. Its energy hasn't been tested against measurement."], "structure": {"cell": {"a": 14.748, "b": 4.12, "c": 5.733, "beta": 108.31}, "sites": [["Pd", "4i", 0.0924, 0, 0.4392], ["Pd", "4i", 0.1634, 0, 0.9623], ["Pd", "4i", 0.2942, 0, 0.6939], ["Pd", "4i", 0.4724, 0, 0.2205], ["Ge", "4i", 0.3202, 0, 0.3013], ["S", "2a", 0, 0, 0]], "relaxed_in": "r²SCAN", "starting_structure": "a calculated one from the Alexandria database"}, "values": {"unscreened_plasma_energy_of_free_electrons_eV": 3.85, "least_unscreened_plasma_energy_over_polarisations_eV": 3.01, "polarisation_of_plasmon_and_onset": "in the direction in which the crystal conducts best", "lowest_plasmon_eV": 15.83, "interband_onset_eV": null, "reflectance_percent": {"450 nm": 49, "550 nm": 52, "633 nm": 54, "650 nm": 54}, "permittivity_at_633_nm": {"ε1": -0.25, "ε2": 20}, "interband_ε2": {"0.5 eV": 67, "0.75 eV": 34, "1 eV": 23, "1.25 eV": 24, "1.5 eV": 22, "2 eV": 20, "3 eV": 13, "5 eV": 6.4}, "plasmonic_quality_−ε1/ε2_at_633_nm": 0.01, "colour_CIELAB": {"L*": 77, "a*": 1, "b*": 4, "C*": 4}, "sunlight_absorbed_by_an_opaque_piece_percent": 43, "daylight_through_a_10_nm_film_percent": 26, "width_of_hyperbolic_range_eV": 0.0, "absorption_of_a_small_sphere_in_water_um2_per_um3": {"400 to 700 nm": 17, "700 to 1350 nm": 6.0}, "mean_interband_ε2_from_800_to_2500_nm": 30}, "ground_state": {"method": "r²SCAN", "program": "dft", "energy_above_hull_meV_per_atom": 47, "magnetic_order": "none"}, "notes_on_the_results": {"notes": ["The free electrons' plasma energy is 3.85 eV (4.5 along b, 4.0 along c and 3.0 perpendicular to the bc plane). The plasmon is given for light polarised in the direction in which the crystal conducts best. That polarisation's ε₁ first rises through zero at 2.42 eV, but with an ε₂ of 13 that is too damped to count as a plasmon. The lowest zero that is sharp, or has little loss, is the plasmon at 15.83 eV.", "For light polarised in the direction in which the crystal conducts best, the ε₂ of the transitions between bands is already over 1 at 0.3 eV, the lowest energy that is looked at, so no onset is given. A clear window, in which it stays under 1 just above the plasmon, is looked for only where the plasmon lies under 5 eV.", "At 633 nm, by axis, ε is −2.9 + 19i nearly perpendicular to the ab plane, −0.36 + 16i along b and 2.5 + 26i at 9° from a. Depending on the polarisation, the reflectance runs from 51 to 56%, a contrast of 6 points by the unrounded values.", "The absorption of a small sphere of it in water has no strong, clear peak between 0.5 and 5 eV, but rises to 67 μm² per μm³ by 5 eV. The sphere's plasmon needs ε₁ near −3.5 and a small ε₂.", "From 0.90 eV to 2.04 eV, ε₁ is negative for one polarisation and positive for another, and that is the widest of several such stretches. But to count as hyperbolic it has to be larger in size than ε₂ in both, and no such range is 0.05 eV wide. Within that stretch it comes nearest at 1.22 eV, where ε is −3.8 + 19i along b and 5.4 + 27i along a."]}, "run_times": {"this_property": ["r²SCAN single point with independent-particle optics (11 atoms, 405 k-points, 181 bands, k·p interpolation between the k-points): 83 s on 16 vCPUs (Intel Xeon)."]}}